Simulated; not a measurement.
{"formula": "Zr6RuN", "space_group": "P-1", "property": "plasma frequency and Fermi velocity", "method": {"name": "r²SCAN", "program": "The DFT code and BoltzTraP2 26.3.1", "known_error": "In our tests on 28 metals, its plasma frequencies missed the measured ones by 13% in the median and were mostly too high, most of all in the magnets Fe and FeSn, at 1.7 and 2.6 times the measured."}, "notes": ["BoltzTraP2 interpolated the bands from 1891 irreducible k-points. The sums over the Fermi surface are at 300 K, without spin–orbit coupling. The plasma frequency is Drude's, unscreened. All electrons are taken to have one mean free path λ, which isn't calculated. Correlations that make electrons heavier are left out."], "values": {"plasma_frequency_eV": 2.68, "rms_fermi_velocity_1e5_m_per_s": 3.12, "resistivity_times_mean_free_path_1e-16_ohm_m2": 22.9, "lowest_plasma_frequency_eV": 2.43, "highest_plasma_frequency_eV": 3.06, "resistivity_times_mean_free_path_along_best_axis_1e-16_ohm_m2": 18.0, "resistivity_times_mean_free_path_along_worst_axis_1e-16_ohm_m2": 27.8}, "structure": {"cell": {"a": 5.079, "b": 5.749, "c": 5.855, "alpha": 97.48, "beta": 113.6, "gamma": 90.95}, "sites": [["Zr", "2i", 0.1098, 0.6373, 0.2369], ["Zr", "2i", 0.2584, 0.1759, 0.513], ["Zr", "2i", 0.4376, 0.7137, 0.8406], ["Ru", "1a", 0, 0, 0], ["N", "1h", 0.5, 0.5, 0.5]], "relaxed_in": "r²SCAN", "starting_structure": "a calculated one from the Alexandria database"}, "ground_state": {"method": "r²SCAN", "program": "dft", "energy_above_hull_meV_per_atom": 61, "magnetic_order": "none"}, "notes_on_the_results": {"notes": ["The plasma frequency is 3.06 eV at 3° from [111], 2.49 at 6° from [1−11] and 2.43 at 5° from [10−1], with a root mean square of 2.68. On their own k-mesh, these sums have 0.55 states per eV and atom at the Fermi level.", "The resistivity times λ is 18.0 × 10⁻¹⁶ Ω m² at 9° from [111], 25.3 at 12° from [1−10] and 27.8 at 16° from [11−1], with a harmonic mean of 22.9."]}, "run_times": {"this_property": ["r²SCAN single point with band energies, 5 runs (8 atoms, 336 k-points): from 18 s (bands at 320 k-points) to 35 s (bands at 1,891 k-points) on 16 vCPUs (Intel Xeon), summing to 2.2 min.", "BoltzTraP2, band interpolation and Boltzmann transport, 3 runs (8 atoms, 5 bands): from 3 s (253 irreducible k-points) to 16 s (1,891 irreducible k-points) on 4 vCPUs (AMD EPYC), summing to 23 s.", "Together these used 37 vCPU-minutes."]}}